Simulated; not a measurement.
{"material": "amorphous SiO₂/largely crystalline HfO₂ with an oxide layer of 50% Ag and 50% Y, at 10.9×10¹⁴ cations/cm²", "family": "thinner and thicker dipole layers between amorphous silica and largely crystalline hafnia", "design": {"dopant": "Ag", "codopant": "Y", "share": 50, "cations": 12}, "added_cations_1e14_per_cm2": {"Ag": 5.44, "Y": 5.44}, "method": "Learned potentials made this structure. NEP89 quenched the two films, and PET-MAD relaxed them, and then, with every mass set to 25 u, melted the middle of the stack at 5000 K, held it at 3200 K for 4.5 ps, cooled it to 1400 K in 9 ps and then to 100 K, and relaxed it. r²SCAN at 500 eV (PAW, Γ point, dipole correction) then relaxed it for up to 12 steps, towards 0.12 eV/Å. Atoms tagged 0 stayed where the potentials put them, and those tagged 2 moved as one body. The undoped stacks' and crystalline oxides' values were calculated beforehand in the DFT code, with the same PAW files. A threshold shift is the vacuum step of a blank, which is the same stack with a layer of HfO₂, less this stack's. The blank's layer has as many cations as this one. What HSE06 adds to the blank is taken from a blank with eight. No cell was tested for whether bonds still join the silica to the hafnia.", "check_against_measurements": "At this dose the method failed its check. With La, Al and Y, mean shifts from the blank were 0.37 V off, where predicting no shift gives 0.29, though the three came out in the measured order. From the stack with no layer, which wasn't the check's zero, they were 0.20 V off. The measured values were interpolated or scaled from other doses, and the other elements and quantities are unchecked at this one. No measured shift was compared for Ag. Measured with Y alone, in other stacks: −0.14 V for 0.1 nm of its oxide, and −0.22 V for 0.7 nm (Zheng et al., IEEE Transactions on Electron Devices, 2022).", "limits": "There is no silicon channel, gate metal or fixed charge, and the layer was put at the interface by hand. The potentials have no explicit long-range electrostatics. PET-MAD's energies favour large dipoles more than r²SCAN's do, so it probably exaggerates differences between layers. The slab's free faces can set its gap. The melt's height is fixed by an assumed volume for each oxide, which the added thickness mostly repeats.", "note": "This is one small glass. Its step scatters from glass to glass by 0.6 to 1.2 V, depending on the layer, so only the mean of many is a prediction. A state's shares are as the DFT code divides it among the atoms, and another division would give other shares.", "zero_of_the_shifts": "The blank only adds HfO₂ to HfO₂, which should shift nothing, yet its vacuum step lies 0.41 ± 0.05 V from that of the stack with no layer, for an unknown cause. So the zero of these shifts is unsure by about that much, and those from the blank were mostly more negative than the measured ones.", "threshold_shift_of_all_cells_V": {"mean": -1.019, "standard_error": 0.088, "cells": 117, "mean_from_the_stack_with_no_layer": -0.579}, "r2SCAN": {"vacuum_step_hafnia_less_silica_eV": 0.147, "slab_gap_eV": 2.55, "highest_filled_state_shares": {"O": 0.41, "Si": 0.01, "Hf": 0.02, "Ag": 0.56, "Y": 0.01}, "lowest_empty_state_shares": {"O": 0.43, "Si": 0.05, "Hf": 0.02, "Ag": 0.48, "Y": 0.02}, "threshold_shift_V": -0.708, "largest_force_left_eV_per_angstrom": 0.974, "dopants": {"Ag": {"effective_coordination_number": 2.98, "oxygen_bond_angstrom": 2.284, "share_of_its_oxygens_on_Si": 0.59, "share_of_its_oxygens_on_Hf": 0.53}, "Y": {"effective_coordination_number": 5.71, "oxygen_bond_angstrom": 2.285, "share_of_its_oxygens_on_Si": 0.2, "share_of_its_oxygens_on_Hf": 0.8}}, "Si_O_Si_bridges": 43, "oxygens_on_one_Si": 10, "O_O_bonds": 0}, "structure_from_the_learned_potentials": {"cell_angstrom": [10.5, 10.5, 30.0], "elements": "O O Si Si Si O O O Si O O Si O O Si O Si O Si Si O O O O O Si O Si O O O O Si O Si Si O O Si O O O O Si O O O O O O Si O O Si O O O O O O Si O Si O Si Si O O O Si Si O O O O O O O Hf O O Hf O Hf O Hf Hf O Hf O Hf Hf O O Hf O O O Hf O O O O O O Hf O O Hf O O Hf O O Hf O Hf O Hf O Hf Hf Hf O Hf O Hf O O O Hf O O O O O O O O O Hf O O Hf Ag O Y O O Ag O Ag O Ag O Y Y Ag Y Y O O O O Ag O Y O", "tags": "111000111001100110111010000111100000001000100111101011110011111010111000221111211121221112211211222122211221112111112111122122111212121122111112111111111111111111111111", "positions_angstrom": [[6.62, 0.644, 10.848], [0.044, 10.086, 12.581], [0.811, 6.711, 10.972], [5.177, 0.056, 6.799], [10.236, 8.836, 7.185], [8.065, 0.122, 8.498], [3.42, 2.952, 12.286], [1.78, 10.412, 10.55], [6.874, 1.109, 12.402], [1.141, 4.42, 7.579], [4.697, 5.555, 5.619], [4.943, 0.982, 14.75], [9.435, 10.061, 15.08], [2.021, 5.082, 5.214], [1.091, 3.98, 6.012], [5.203, 8.9, 10.426], [8.746, 3.166, 13.584], [6.965, 6.523, 6.762], [9.287, 10.301, 9.492], [4.805, 4.786, 9.408], [1.111, 6.296, 9.42], [5.476, 10.496, 8.362], [8.082, 7.009, 9.116], [4.266, 1.364, 6.4], [8.49, 2.088, 6.77], [3.159, 6.142, 5.744], [2.283, 10.496, 5.429], [5.386, 10.482, 9.994], [1.337, 5.657, 12.061], [9.771, 1.817, 13.726], [5.287, 6.152, 10.144], [9.384, 10.019, 6.389], [2.674, 8.983, 5.942], [4.204, 9.258, 6.52], [2.622, 1.268, 6.412], [8.585, 3.684, 6.426], [8.774, 4.814, 7.606], [2.877, 6.382, 7.332], [1.478, 1.067, 9.477], [6.706, 0.15, 6.193], [2.934, 7.616, 5.061], [1.292, 8.655, 6.774], [2.596, 9.722, 13.087], [8.154, 0.487, 6.92], [1.854, 2.555, 5.834], [10.299, 1.116, 9.583], [3.196, 4.822, 9.308], [7.924, 0.02, 13.045], [4.93, 3.371, 10.189], [9.471, 7.399, 6.992], [3.703, 2.443, 10.814], [7.084, 4.106, 5.835], [9.694, 6.889, 11.167], [9.45, 0.216, 13.619], [4.15, 0.922, 10.451], [7.128, 7.436, 11.495], [10.009, 3.853, 5.58], [5.543, 4.683, 7.982], [3.556, 1.702, 15.184], [8.673, 9.309, 10.629], [8.449, 7.686, 10.544], [4.705, 7.214, 12.488], [1.486, 9.619, 11.947], [2.164, 1.002, 7.972], [5.501, 7.449, 11.108], [2.068, 5.464, 8.395], [6.217, 1.31, 15.68], [2.146, 2.447, 10.078], [7.603, 2.554, 12.521], [8.352, 6.4, 7.625], [6.032, 5.204, 6.509], [10.206, 9.215, 8.766], [9.458, 3.181, 23.295], [1.952, 10.041, 22.676], [9.768, 1.65, 21.298], [9.913, 6.718, 18.368], [4.834, 6.508, 19.438], [7.618, 5.365, 17.464], [3.395, 8.442, 23.125], [7.019, 7.836, 15.752], [7.644, 4.471, 21.273], [1.227, 6.635, 20.83], [10.037, 8.525, 24.939], [5.942, 3.573, 21.861], [1.983, 1.446, 24.601], [3.164, 1.405, 22.938], [9.024, 8.591, 19.496], [7.896, 10.029, 20.499], [10.206, 10.443, 16.916], [4.212, 3.223, 23.091], [8.77, 1.262, 23.09], [1.317, 10.123, 20.653], [0.142, 8.332, 20.687], [6.894, 4.598, 23.835], [5.999, 10.279, 21.984], [3.55, 8.16, 17.135], [9.849, 6.875, 23.054], [7.296, 7.588, 24.866], [6.02, 6.462, 23.914], [2.602, 9.984, 19.164], [9.963, 10.016, 22.8], [1.588, 3.397, 22.801], [2.064, 8.493, 24.755], [6.9, 1.807, 22.297], [7.728, 7.116, 19.855], [0.709, 6.768, 24.515], [1.806, 6.657, 22.816], [5.454, 8.933, 20.382], [6.055, 7.082, 20.922], [4.852, 3.566, 20.105], [1.975, 4.872, 24.824], [8.666, 1.347, 19.523], [1.807, 3.681, 19.03], [8.458, 0.877, 17.531], [8.565, 6.904, 16.661], [8.622, 8.817, 17.542], [8.803, 5.085, 23.056], [10.343, 5.093, 21.076], [4.982, 1.453, 19.224], [3.705, 1.979, 17.898], [3.877, 8.378, 19.11], [3.106, 5.018, 23.116], [0.595, 3.23, 24.495], [1.135, 1.248, 16.733], [8.465, 8.384, 23.461], [9.979, 1.265, 24.783], [0.59, 5.472, 14.03], [2.569, 5.023, 21.109], [9.712, 3.084, 19.247], [7.462, 10.178, 23.459], [3.502, 4.847, 19.269], [9.999, 5.056, 24.836], [2.131, 6.759, 14.664], [5.48, 8.233, 22.677], [7.517, 6.836, 22.447], [5.107, 5.574, 22.088], [4.025, 6.608, 24.176], [4.391, 10.366, 23.363], [6.841, 2.086, 19.273], [10.288, 10.397, 19.168], [0.759, 3.18, 20.691], [4.632, 1.043, 21.163], [1.977, 1.521, 21.105], [0.771, 10.115, 24.389], [7.365, 2.991, 16.769], [2.254, 6.746, 19.103], [6.768, 9.926, 16.625], [2.852, 8.257, 21.129], [1.102, 9.036, 16.779], [0.577, 3.382, 11.404], [8.206, 3.792, 14.911], [1.784, 2.06, 13.604], [1.304, 4.036, 15.015], [7.242, 7.784, 13.688], [3.384, 5.021, 17.244], [3.027, 10.44, 16.891], [2.289, 3.119, 16.714], [3.728, 5.102, 12.591], [1.626, 6.97, 16.908], [3.637, 8.195, 14.145], [1.467, 8.107, 11.382], [5.447, 1.041, 13.182], [9.717, 4.281, 12.882], [5.12, 10.168, 18.138], [5.519, 5.247, 16.991], [4.664, 9.885, 15.18], [8.69, 5.03, 19.368], [10.052, 6.481, 15.439]]}, "structure_after_r2SCAN": {"cell_angstrom": [10.5, 10.5, 30.0], "elements": "O O Si Si Si O O O Si O O Si O O Si O Si O Si Si O O O O O Si O Si O O O O Si O Si Si O O Si O O O O Si O O O O O O Si O O Si O O O O O O Si O Si O Si Si O O O Si Si O O O O O O O Hf O O Hf O Hf O Hf Hf O Hf O Hf Hf O O Hf O O O Hf O O O O O O Hf O O Hf O O Hf O O Hf O Hf O Hf O Hf Hf Hf O Hf O Hf O O O Hf O O O O O O O O O Hf O O Hf Ag O Y O O Ag O Ag O Ag O Y Y Ag Y Y O O O O Ag O Y O", "tags": "111000111001100110111010000111100000001000100111101011110011111010111000221111211121221112211211222122211221112111112111122122111212121122111112111111111111111111111111", "positions_angstrom": [[6.726, 0.504, 10.762], [0.136, 10.237, 12.406], [0.834, 6.594, 11.005], [5.177, 0.056, 6.799], [10.236, 8.836, 7.185], [8.065, 0.122, 8.498], [3.604, 2.866, 12.314], [1.841, 10.166, 10.369], [7.044, 0.859, 12.32], [1.141, 4.42, 7.579], [4.697, 5.555, 5.619], [5.413, 0.394, 14.724], [9.755, 9.563, 14.879], [2.021, 5.082, 5.214], [1.091, 3.98, 6.012], [5.264, 8.787, 10.362], [8.72, 2.951, 13.605], [6.965, 6.523, 6.762], [9.271, 10.266, 9.508], [4.785, 4.721, 9.402], [1.163, 6.348, 9.415], [5.476, 10.496, 8.362], [8.086, 6.974, 9.114], [4.266, 1.364, 6.4], [8.49, 2.088, 6.77], [3.159, 6.142, 5.744], [2.283, 10.496, 5.429], [5.432, 10.377, 9.985], [1.389, 5.414, 11.922], [9.582, 1.596, 14.091], [5.246, 6.063, 10.177], [9.384, 10.019, 6.389], [2.674, 8.983, 5.942], [4.204, 9.258, 6.52], [2.622, 1.268, 6.412], [8.585, 3.684, 6.426], [8.774, 4.814, 7.606], [2.877, 6.382, 7.332], [1.508, 0.965, 9.477], [6.706, 0.15, 6.193], [2.934, 7.616, 5.061], [1.292, 8.655, 6.774], [2.633, 9.785, 12.978], [8.154, 0.487, 6.92], [1.854, 2.555, 5.834], [10.33, 1.057, 9.64], [3.179, 4.73, 9.259], [8.075, -0.233, 12.954], [4.95, 3.277, 10.113], [9.471, 7.399, 6.992], [3.799, 2.343, 10.84], [7.084, 4.106, 5.835], [9.719, 6.794, 11.156], [9.54, 0.03, 13.609], [4.224, 0.805, 10.523], [7.15, 7.295, 11.496], [10.009, 3.853, 5.58], [5.543, 4.683, 7.982], [4.106, 1.157, 15.251], [8.684, 9.218, 10.608], [8.466, 7.599, 10.561], [4.755, 7.194, 12.508], [1.52, 9.562, 11.851], [2.164, 1.002, 7.972], [5.525, 7.362, 11.122], [2.068, 5.464, 8.395], [6.781, 0.584, 15.56], [2.216, 2.281, 10.168], [7.738, 2.325, 12.407], [8.352, 6.4, 7.625], [6.032, 5.204, 6.509], [10.206, 9.215, 8.766], [10.469, 2.27, 23.036], [2.963, 9.13, 22.417], [10.897, 0.597, 21.017], [10.768, 6.001, 18.099], [5.714, 5.729, 19.12], [8.441, 4.422, 17.383], [4.405, 7.531, 22.866], [7.529, 7.028, 15.768], [8.614, 3.553, 21.014], [2.182, 5.814, 20.652], [11.047, 7.614, 24.681], [6.915, 2.624, 21.502], [2.993, 0.536, 24.342], [4.174, 0.494, 22.679], [9.936, 7.709, 19.232], [8.843, 9.169, 20.345], [10.85, 9.647, 16.619], [5.222, 2.312, 22.832], [9.78, 0.351, 22.831], [1.841, 9.521, 20.618], [1.065, 7.496, 20.449], [7.904, 3.686, 23.576], [7.021, 9.41, 21.716], [4.152, 7.522, 17.042], [10.86, 5.964, 22.795], [8.306, 6.677, 24.607], [7.031, 5.55, 23.656], [3.252, 9.074, 19.192], [10.974, 9.105, 22.541], [2.598, 2.486, 22.542], [3.074, 7.582, 24.496], [7.97, 0.917, 22.06], [8.598, 6.266, 19.57], [1.72, 5.857, 24.256], [2.817, 5.746, 22.557], [6.384, 8.129, 20.134], [6.93, 6.218, 20.654], [5.718, 2.818, 19.779], [2.986, 3.961, 24.565], [9.492, 0.513, 19.316], [2.538, 3.109, 18.73], [9.127, 0.142, 17.354], [9.11, 6.068, 16.546], [9.356, 8.042, 17.303], [9.813, 4.174, 22.797], [11.278, 4.253, 20.892], [5.735, 0.779, 19.057], [4.266, 1.263, 17.904], [4.682, 7.626, 18.99], [4.117, 4.107, 22.857], [1.605, 2.319, 24.236], [1.696, 0.526, 16.662], [9.476, 7.474, 23.202], [10.989, 0.354, 24.524], [1.082, 4.864, 13.911], [3.473, 4.087, 20.825], [10.603, 2.2, 19.144], [8.473, 9.267, 23.2], [4.401, 4.131, 18.923], [11.01, 4.144, 24.577], [2.684, 6.063, 14.504], [6.49, 7.322, 22.419], [8.513, 5.948, 22.16], [6.099, 4.65, 21.81], [5.035, 5.697, 23.917], [5.401, 9.455, 23.104], [7.666, 1.282, 19.313], [11.033, 9.522, 18.822], [1.803, 2.432, 20.452], [5.66, 0.303, 20.997], [2.99, 0.726, 20.838], [1.781, 9.204, 24.13], [8.18, 2.229, 16.645], [3.109, 5.92, 18.88], [7.447, 9.185, 16.454], [4.008, 7.096, 20.958], [1.873, 8.386, 16.086], [0.643, 2.996, 11.542], [7.88, 3.764, 14.708], [2.282, 1.466, 13.606], [1.757, 3.349, 14.878], [7.208, 6.804, 13.714], [4.171, 4.26, 16.909], [3.641, 9.786, 16.961], [2.836, 2.443, 16.586], [4.176, 4.79, 13.201], [2.361, 6.279, 16.783], [3.448, 8.063, 14.043], [1.473, 7.96, 11.602], [5.664, 0.719, 13.143], [9.881, 3.926, 13.004], [5.822, 9.491, 17.981], [6.196, 4.292, 15.924], [5.017, 9.303, 14.999], [9.64, 4.18, 19.173], [10.552, 5.828, 15.261]]}, "run_times": ["melt and quench of 2 cells with the learned potential PET-MAD, 64 runs (168 atoms): 2,908 to 5,626 s each on 4 vCPUs (AMD EPYC, Intel Xeon).", "r²SCAN relaxation, 120 runs (168 atoms): 112 to 866 s each on 16 vCPUs (AMD EPYC, Intel Xeon).", "HSE06 single point, 4 runs (168 atoms): 666 to 1,757 s each on 16 vCPUs (AMD EPYC, Intel Xeon)."]}